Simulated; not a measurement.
{"formula": "GaS", "space_group": "P6_3/mmc", "property": "Seebeck coefficient against doping and temperature", "of": {"carriers": "electrons"}, "method": {"name": "Boltzmann equation at a constant relaxation time, on HSE06's bands with spin–orbit coupling, as our own script fitted them to its levels and r²SCAN's", "program": "The DFT code and BoltzTraP2 26.3.1", "known_error": "In our only tests with gaps over 1 eV in r²SCAN, on three oxides and TiCoSb, whose gaps reach 2.2 eV, it fell short of all 14 measured coefficients, typically by a third. Our checks add no k-points between the lines that a note describes, so a value can occasionally be off by several times what they show, above all where many bands cross near an edge, as in a supercell."}, "notes": ["Each mass is that of one parabolic band with as many electrons and the same conductivity or Seebeck coefficient.", "The values without an axis are for grains of all orientations side by side.", "While one sign of carrier conducts, the coefficient depends on how the relaxation time changes with energy, and not on its length. The second set of values has scattering in proportion to the density of states, which in doped crystals missed measurements by more, nearly always falling short, and sometimes had the wrong sign.", "The highest power factor is sought among the dopings of 10¹⁷ to 10²¹ per cm³ that give the coefficient the carriers' own sign, and leave the Fermi level within 0.5 eV of the gap.", "Doping only moves the Fermi level in the static crystal's bands, which is crude at 10²¹ per cm³. Phonon drag and polarons are left out, and whether the crystal can be so doped or so heated isn't calculated.", "The remaining notes are on the crystal's structure and ground state.", "The gap in r²SCAN+rVV10 is typically 20 to 30% too narrow, by our tests."], "structure": {"cell": {"a": 3.579, "c": 15.566}, "sites": [["Ga", "4f", "1/3", "2/3", 0.1717], ["S", "4f", "1/3", "2/3", 0.6029]], "relaxed_in": "r²SCAN+rVV10", "starting_structure": "a measured one from the Crystallography Open Database"}, "values": {"net_doping_per_cm3": [1e+18, 1e+19, 1e+20, 1e+21], "seebeck_coefficient_microvolt_per_K": {"300 K": [-543, -346, -160, -44], "600 K": [-631, -433, -240, -84], "900 K": [-684, -486, -291, -120]}, "seebeck_coefficient_with_scattering_by_density_of_states_microvolt_per_K": {"300 K": [-508, -311, -130, -21], "600 K": [-587, -389, -196, -45], "900 K": [-632, -434, -239, -68]}, "seebeck_coefficient_by_axis_microvolt_per_K": {"a": {"300 K": [-543, -346, -159, -45], "600 K": [-630, -432, -239, -87], "900 K": [-685, -487, -292, -123]}, "c": {"300 K": [-544, -347, -161, -41], "600 K": [-632, -434, -240, -78], "900 K": [-681, -483, -287, -109]}}, "conductivity_over_relaxation_time_1e18_per_ohm_m_s": {"300 K": [0.058, 0.58, 5.8, 57], "600 K": [0.058, 0.58, 5.8, 55], "900 K": [0.056, 0.56, 5.6, 53]}, "conductivity_over_relaxation_time_by_axis_1e18_per_ohm_m_s": {"a": {"300 K": [0.065, 0.65, 6.5, 63], "600 K": [0.065, 0.65, 6.5, 62], "900 K": [0.063, 0.63, 6.3, 60]}, "c": {"300 K": [0.043, 0.43, 4.3, 44], "600 K": [0.044, 0.44, 4.4, 42], "900 K": [0.043, 0.43, 4.2, 39]}}, "fermi_level_above_the_conduction_band_bottom_eV": {"300 K": [-0.1, -0.04, 0.04, 0.24], "600 K": [-0.25, -0.13, 0.0, 0.23], "900 K": [-0.43, -0.25, -0.06, 0.21]}, "conductivity_mass_in_electron_masses": {"300 K": [0.49, 0.49, 0.49, 0.5], "600 K": [0.49, 0.49, 0.49, 0.51], "900 K": [0.5, 0.5, 0.5, 0.53]}, "seebeck_mass_in_electron_masses": {"300 K": [1.5, 1.5, 1.4, 1.5], "600 K": [1.4, 1.4, 1.4, 1.5], "900 K": [1.5, 1.5, 1.5, 1.5]}, "highest_power_factor_over_relaxation_time_1e10_W_per_m_K2_s": {"300 K": 15, "600 K": 43, "900 K": 77}, "doping_at_that_power_factor_per_cm3": {"300 K": 1e+20, "600 K": 5e+20, "900 K": 8e+20}, "seebeck_coefficient_at_that_power_factor_microvolt_per_K": {"300 K": -133, "600 K": -127, "900 K": -136}, "gap_of_these_bands_eV": 2.33}, "ground_state": {"method": "r²SCAN+rVV10", "program": "dft", "energy_above_hull_meV_per_atom": 0, "magnetic_order": "none"}, "notes_on_the_results": {"notes": ["The bands are r²SCAN's, corrected by a fit to HSE06's own levels at 52 k-points. Near the edges the fit misses a point that is left out of it by about 9 meV, on average.", "The bands have a gap of 2.33 eV, against a gap of 1.91 eV in r²SCAN with spin–orbit coupling.", "The sums count the calculated bands' states within 1.2 eV of the band edges, with BoltzTraP2's limit on the Fermi function's argument (fd._FD_XMAX) set to 60. For the second set, our script finds the mean squared velocity at each energy in bins of 0.005 meV, on up to eight randomly shifted k-meshes.", "BoltzTraP2 interpolated the bands from 319 k-points that symmetry leaves distinct, and misses further points near the edges by about 2 meV. The crystal's lattice planes lie up to 15.6 Å apart, so each k-point near a band edge was put on a line of 12 across the zone, at right angles to those planes. As a check, the sums were repeated with lines of half as many, and with a Fourier series that is smoother from one line to the next, each time with other random shifts. That changes the given tables of Seebeck coefficients and conductivities by 4% or less, with a coefficient's size taken as at least 86 μV/K and at most 500."]}, "run_times": {"this_property": ["r²SCAN single point, 2 runs (8 atoms): 5 s (98 k-points) and 7 s (363 k-points) on 4 vCPUs (AMD EPYC).", "r²SCAN single point with band energies, 2 runs (8 atoms, 98 k-points): 6 s (bands at 8 k-points) and 8 s (bands at 53 k-points) on 4 vCPUs (AMD EPYC).", "r²SCAN+SOC single point with band energies, 5 runs (8 atoms, 98 k-points): from 6 s (bands at 31 k-points) to 61 s (bands at 175 k-points) on 16 vCPUs, summing to 1.7 min.", "r²SCAN+SOC single point with band energies (8 atoms, 98 k-points, bands at 10 k-points): 13 s on 4 vCPUs (AMD EPYC).", "Gaussian-process model of a hybrid's correction to the bands, 4 runs: 1 to 2 s each on 4 vCPUs (AMD EPYC), summing to 7 s.", "HSE06+SOC single point with band energies, 3 runs (8 atoms, 50 k-points, light settings): from 52 s (bands at 12 k-points) to 75 s (bands at 18 k-points) on 16 vCPUs (AMD EPYC), summing to 3.0 min.", "BoltzTraP2, band interpolation and Boltzmann transport, 3 runs (8 atoms, 6 bands): from 8 s to 12 s (both of those: 319 irreducible k-points) on 4 vCPUs (AMD EPYC), summing to 31 s.", "Together these used 80 vCPU-minutes."]}}